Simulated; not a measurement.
{"formula": "CrGeON", "space_group": "Pmc2_1", "property": "Bader charges", "method": {"name": "r²SCAN, with Bader's analysis of the density", "program": "our DFT code", "known_error": "In our tests on over 100 crystals, our DFT code's and VASP's mean charges of an element differed by 0.01 e in the median, and by about 0.3 e at most, in perchlorates, where our DFT code's match a calculation with all the electrons."}, "notes": ["A Bader charge is not an oxidation state: in a salt it's usually smaller, and in an alloy it also counts how the atoms share the space.", "Our own script averages the atoms' charges, and gives any maximum of the density on a bond between two like atoms of a non-metal or metalloid to those atoms.", "The remaining notes are on the crystal's structure and ground state.", "r²SCAN can choose the wrong magnetic order, or give one to a crystal that really has none."], "caution": "The crystal's structure or ground state is in some doubt; see the notes after the results.", "values": {"mean_charges_e": {"Cr": 0.84, "Ge": 2.14, "O": -1.35, "N": -1.64}, "mean_basin_volumes_Å3": {"Cr": 14.2, "Ge": 8.6, "O": 11.8, "N": 13.3}}, "structure": {"cell": {"a": 3.061, "b": 6.001, "c": 5.209}, "sites": [["Cr", "2a", 0, 0.1004, 0], ["Ge", "2b", 0.5, 0.3748, 0.4397], ["O", "2a", 0, 0.24, 0.5687], ["N", "2b", 0.5, 0.3511, 0.092]], "relaxed_in": "r²SCAN", "starting_structure": "a calculated one from the Open Quantum Materials Database"}, "ground_state": {"method": "r²SCAN", "program": "our DFT code", "energy_above_hull_meV_per_atom": 659, "magnetic_order": "antiferromagnetic"}, "notes_on_the_results": {"notes": ["The remaining notes are on the crystal's structure and ground state.", "The crystal's relaxation moved far from the starting structure.", "Without a U, the gap in r²SCAN of a compound with moments on an open d shell can be several times too narrow."]}, "run_times": {"this_property": ["Our DFT code, r²SCAN single point with Bader charges (16 atoms, 192 k-points, spin-polarised): 32 s on 16 vCPUs (AMD EPYC)."]}}